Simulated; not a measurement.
{"formula": "Y2Ga3Si2", "space_group": "C2/m", "property": "plasma frequency and Fermi velocity", "method": {"name": "r²SCAN", "program": "The DFT code and BoltzTraP2 26.3.1", "known_error": "In our tests on 28 metals, its plasma frequencies missed the measured ones by 13% in the median and were mostly too high, most of all in the magnets Fe and FeSn, at 1.7 and 2.6 times the measured."}, "notes": ["BoltzTraP2 interpolated the bands from 3682 irreducible k-points. The sums over the Fermi surface are at 300 K, without spin–orbit coupling. The plasma frequency is Drude's, unscreened. All electrons are taken to have one mean free path λ, which isn't calculated. Correlations that make electrons heavier are left out."], "structure": {"cell": {"a": 10.278, "b": 4.037, "c": 6.605, "beta": 101.73}, "sites": [["Y", "4i", 0.3811, 0, 0.6861], ["Ga", "2a", 0, 0, 0], ["Ga", "4i", 0.304, 0, 0.1412], ["Si", "4i", 0.0929, 0, 0.6346]], "relaxed_in": "r²SCAN", "starting_structure": "a calculated one from the Alexandria database"}, "values": {"plasma_frequency_eV": 4.49, "rms_fermi_velocity_1e5_m_per_s": 7.71, "resistivity_times_mean_free_path_1e-16_ohm_m2": 19.6, "lowest_plasma_frequency_eV": 4.17, "highest_plasma_frequency_eV": 4.73, "resistivity_times_mean_free_path_along_best_axis_1e-16_ohm_m2": 18.1, "resistivity_times_mean_free_path_along_worst_axis_1e-16_ohm_m2": 22.0}, "ground_state": {"method": "r²SCAN", "program": "dft", "energy_above_hull_meV_per_atom": 82, "magnetic_order": "none"}, "notes_on_the_results": {"notes": ["The plasma frequency is 4.73 eV at 12° from [101], 4.56 along b and 4.17 at 13° from [10−1], with a root mean square of 4.49. On their own k-mesh, these sums have 0.25 states per eV and atom at the Fermi level.", "The resistivity times λ is 18.1 × 10⁻¹⁶ Ω m² at 15° from [101], 19.1 along b and 22.0 at 10° from [10−1], with a harmonic mean of 19.6."]}, "run_times": {"this_property": ["r²SCAN single point with band energies, 8 runs (7 atoms, 360 k-points): from 7 s (bands at 164 k-points) to 21 s (bands at 1,841 k-points) on 16 vCPUs (AMD EPYC), summing to 1.7 min.", "BoltzTraP2, band interpolation and Boltzmann transport, 3 runs (7 atoms, 4 bands): from 5 s (164 irreducible k-points) to 7 s (1,214 irreducible k-points) on 4 vCPUs (AMD EPYC), summing to 17 s.", "BoltzTraP2, band interpolation and Boltzmann transport (7 atoms, 4 bands, 3,682 irreducible k-points): 37 s on 32 vCPUs (AMD EPYC).", "Together these used 48 vCPU-minutes."]}}